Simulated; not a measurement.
{"formula": "YAlIrO6", "space_group": "P-31c", "property": "Mössbauer parameters", "of": {"nucleus": "193Ir"}, "method": {"name": "r²SCAN", "program": "dft", "known_error": "These runs use the DFT code's usual PAW data, as the ground state did."}, "notes": ["The hyperfine field rests on the calculated magnetic order, leaves out its orbital and dipolar parts, which can be as large, and isn't given as a value. It has hardly been tested at this nucleus, and may be several times off.", "Spin–orbit coupling is left out, which can move the gradients at and beside Ir. In our tests it moved some heavy elements' by next to nothing, and Bi's in Bi₂Se₃ by over half.", "The gradients are those of the magnetic state, whose order, uneven filling of the orbitals or slight distortion can give a site a gradient or an asymmetry that the structure's symmetry forbids.", "The gradient at Ir depends on how its open d shell is filled, which spin–orbit coupling, left out here, can change. In our tests on four salts of Fe with nearly degenerate d orbitals, the splittings were mostly 1.6 to 3 times too large.", "The remaining notes are on the crystal's structure and ground state.", "The magnetic orders were compared without spin–orbit coupling, which is strong on Ir, and can change which is lowest.", "r²SCAN can choose the wrong magnetic order, or give one to a crystal that really has none."], "caution": "The crystal's structure or ground state is in some doubt; see the notes after the results.", "values": {"sites": {"Ir": {"isomer_shift_mm_per_s": 0.84, "quadrupole_splitting_mm_per_s": 0.81, "Vzz_1e21_V_per_m2": 5.24, "asymmetry": 0.18, "Vzz_axis": "along c", "contact_hyperfine_field_T": null}}}, "structure": {"cell": {"a": 5.009, "c": 9.732}, "sites": [["Y", "2b", 0, 0, 0], ["Al", "2c", "1/3", "2/3", 0.25], ["Ir", "2d", "2/3", "1/3", 0.25], ["O", "12i", 0.0043, 0.3643, 0.143]], "relaxed_in": "r²SCAN", "starting_structure": "a calculated one from the Alexandria database"}, "ground_state": {"method": "r²SCAN", "program": "dft", "energy_above_hull_meV_per_atom": 18, "magnetic_order": "antiferromagnetic", "kind_of_order_is_decided_in_this_method": null}, "notes_on_the_results": {"notes": ["The parameters are for atoms at rest. Velocities are for the γ ray of 73 keV. The splitting has the sign of eQVzz, for the ground level's tabulated quadrupole moment Q of +751 mb (Stone, IAEA, INDC(NDS)-0833, 2021).", "At Ir the calculation gives a contact hyperfine field of size 83.2 T.", "By Löwdin's projections in the DFT code, Ir's d orbitals hold 6.54 electrons, and dxy + dx²−y² − (dxz + dyz)/2 − dz² is −0.05, with z along the axis of Vzz. These counts move charge from anions to cations, so they compare only between sites with like neighbours, and to about 0.03 electron. A positive imbalance makes Vzz more positive, but uneven p orbitals, which aren't counted, often outweigh it.", "The isomer shift is against Ir metal, from the density at the nucleus by a straight line that is fitted to the measured shifts of 7 sites. So few sites make the known error itself unsure, and five of them are complex ions, which we calculated in salts of our own choice.", "The remaining notes are on the crystal's structure and ground state.", "The magnetic order is undecided, since the states that were compared may fill their orbitals differently.", "Without a U, the gap in r²SCAN of a compound with moments on an open d shell can be several times too narrow.", "We don't give a verdict on whether the magnetic order is decided, which is in doubt."]}, "run_times": {"this_property": ["r²SCAN single point with electric field gradients (36 atoms, 90 k-points, spin-polarised): 41 s on 16 vCPUs (Intel Xeon).", "r²SCAN single point (36 atoms, 90 k-points, spin-polarised): 32 s on 16 vCPUs (AMD EPYC).", "Together these used 19 vCPU-minutes."]}}